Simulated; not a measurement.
{"formula": "Y2Co14Ga3", "space_group": "R3m", "property": "electric field gradients and quadrupole couplings", "method": {"name": "r²SCAN", "program": "dft", "known_error": "In our tests on 74 crystals, none a known magnet or with a U, 83 quadrupole couplings lay typically 10% from the measured ones, but small ones can be far off, and in four salts with nearly degenerate d orbitals Fe's Mössbauer splittings were mostly 1.6 to 3 times too large."}, "notes": ["The gradients are for atoms at rest. Vzz is the tensor's principal value of largest size. A coupling is the size of eQVzz/h, for the isotope's tabulated quadrupole moment Q (Stone, IAEA, INDC(NDS)-0833, 2021). A site's number counts its element's sites in the structure's order.", "The gradients are those of the magnetic state, whose order, uneven filling of the orbitals or slight distortion can give a site a gradient or an asymmetry that the structure's symmetry forbids. Where it makes a site's atoms differ, the largest is given. An NQR line leaves out the hyperfine field of that order, which would split it.", "The remaining notes are on the crystal's structure and ground state.", "r²SCAN puts the magnetic metals Cr, Fe and Co too low in energy beside many of their compounds, so one that has been made can seem unstable, most of all where that element is among its competing phases.", "r²SCAN can give a metal moments that are too large, or that the real one lacks, and can choose the wrong order."], "structure": {"cell": {"a": 8.403, "c": 12.24}, "sites": [["Y", "3a", 0, 0, 0], ["Y", "3a", 0, 0, 0.3238], ["Co", "3a", 0, 0, 0.5632], ["Co", "3a", 0, 0, 0.7523], ["Co", "9b", 0.1647, 0.8353, 0.4921], ["Co", "9b", 0.173, 0.827, 0.1491], ["Co", "18c", 0.048, 0.3787, 0.3263], ["Ga", "9b", 0.1692, 0.8308, 0.84]], "relaxed_in": "r²SCAN", "starting_structure": "a guess, made by putting other elements into another crystal's structure, and relaxing or resizing it with learned potentials"}, "values": {"sites": {"Y1": {"Vzz_1e21_V_per_m2": 3.42, "asymmetry": 0.0}, "Y2": {"Vzz_1e21_V_per_m2": 2.36, "asymmetry": 0.0}, "Co1": {"Vzz_1e21_V_per_m2": 4.47, "asymmetry": 0.0, "isotope": "59Co", "quadrupole_coupling_size_MHz": 45.4, "highest_NQR_line_MHz": 9.72}, "Co2": {"Vzz_1e21_V_per_m2": 0.76, "asymmetry": 0.0, "isotope": "59Co", "quadrupole_coupling_size_MHz": 7.68, "highest_NQR_line_MHz": 1.65}, "Co3": {"Vzz_1e21_V_per_m2": 3.87, "asymmetry": 0.75, "isotope": "59Co", "quadrupole_coupling_size_MHz": 39.3, "highest_NQR_line_MHz": 7.91}, "Co4": {"Vzz_1e21_V_per_m2": -5.68, "asymmetry": 0.61, "isotope": "59Co", "quadrupole_coupling_size_MHz": 57.7, "highest_NQR_line_MHz": 11.9}, "Co5": {"Vzz_1e21_V_per_m2": 3.53, "asymmetry": 0.7, "isotope": "59Co", "quadrupole_coupling_size_MHz": 35.9, "highest_NQR_line_MHz": 7.28}, "Ga": {"Vzz_1e21_V_per_m2": -6.17, "asymmetry": 0.22, "Vzz_axis": "at right angles to c", "isotope": "69Ga", "quadrupole_coupling_size_MHz": 25.5, "highest_NQR_line_MHz": 12.8}}}, "ground_state": {"method": "r²SCAN", "program": "dft", "energy_above_hull_meV_per_atom": 40, "magnetic_order": "ferromagnetic"}, "notes_on_the_results": {"notes": ["By Löwdin's projections, Ga's p orbital along the axis of Vzz holds 1.02 electrons, and the two across it 0.94 each on average. These counts move charge from anions to cations, so they compare only between sites with like neighbours, and to about 0.03 electron. In our tests an imbalance of under 0.2 electron followed the gradient poorly.", "At Y1, Y2, Co1, Co2, Co3, Co4 and Co5, a coarser mesh of k-points may change the gradient by up to a quarter, or by 0.04 × 10²¹ V/m² where it is small."]}, "run_times": {"this_property": ["r²SCAN single point with electric field gradients, 2 runs (19 atoms, spin-polarised): 2.1 min (400 k-points) and 6.0 min (864 k-points) on 16 vCPUs.", "r²SCAN single point (19 atoms, 400 k-points, spin-polarised): 2.2 min on 16 vCPUs (AMD EPYC).", "Together these used 2.8 vCPU-hours."]}}